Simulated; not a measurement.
{"formula": "CuSCN", "space_group": "R3m", "property": "point defect", "of": {"defect": "F on S's site"}, "method": {"name": "r²SCAN supercell at one k-point, searched from several starting structures in PBEsol, relaxed in VASP, given its energies by single points in our DFT code, corrected for its size, and set against HSE06's band edges", "program": "VASP 6.6.1 for the supercells' structures, with our DFT code for their energies, our DFT code for the band edges and the permittivity, and pydefect 0.10.1 for the correction", "known_error": "Twenty donors' levels were 0.15 eV from measured ones on average, but the seven deeper than 0.1 eV were 0.4 off and the worst 1.4, and localised holes were up to 0.8 eV too deep; formation energies were 0.5 eV off for Schottky and Frenkel pairs, nearly all in halides, and a like calculation of neutral oxygen vacancies was 0.8 eV off. All those tests but the oxygen vacancies' had VASP's energies for the supercells, and not our DFT code's. The cells weren't relaxed again in our DFT code, which would usually change the energies only slightly. A capture's relaxation and emission peak are more sensitive to that."}, "notes": ["Charges from +1 to −1 were calculated, in a supercell of 48 atoms whose images lie 9.6 Å apart. There, at one mean-value k-point, away from Γ, VASP relaxed ten defect structures with PBEsol, and then, with r²SCAN, the best at each charge that the defect held. A relaxation stops, often at its first step in the second functional, once it is predicted to gain under 4 meV more in the first or 8 meV in the second, and that gain is counted. One that runs out of steps may have up to 50 meV left. The size correction (after Kumagai and Oba) uses a static permittivity of 4.8 to 6.4 by axis.", "The remaining notes are on the crystal's structure and ground state.", "r²SCAN puts Cu's and Ag's filled d levels too high, so such a compound's gap is typically 0.6 to 1.1 eV too narrow, and can close."], "caution": "Some of these results are doubtful; see the notes after them.", "values": {"host_band_gap_eV": 3.42, "stable_charges": [0, -1], "further_charges_may_be_stable": true, "transition_levels": [{"charges": "0/-1", "above_valence_band_eV": 1.06, "below_conduction_band_eV": 2.36, "kind": "hole localised at the defect"}], "formation_energy_with_fermi_level_at_valence_band_top_eV": {"0": 0.71, "-1": 1.77}, "formation_energy_with_fermi_level_in_mid_gap_eV": 0.06, "growth_for_these_energies": {"chemical_potentials_from_elements_at_0_K_eV": {"F": -2.67, "S": -0.42}, "in_equilibrium_with": ["the phases into which the crystal would decompose, in its place", "solid CuS from our own calculations", "solid CuF₂ from the Materials Project", "solid Cu₃S₂ (structure by analogy)"]}, "unpaired_electrons": {"0": 1, "-1": 0}, "capture_of_a_carrier": {"charge_before": 0, "captures": "electron", "zero_phonon_line_eV": 2.36, "relaxation_energy_eV": 0.48, "mean_phonon_energy_meV": 53, "huang_rhys_factor": 9.1, "classical_barrier_to_nonradiative_capture_eV": 1.83, "emission_peak_if_radiative_eV": 1.88, "emission_width_at_300_K_eV": 0.43}}, "structure": {"cell": {"a": 3.788, "c": 16.377}, "sites": [["Cu", "3a", 0, 0, 0], ["C", "3a", 0, 0, 0.1862], ["N", "3a", 0, 0, 0.115], ["S", "3a", 0, 0, 0.2876]], "relaxed_in": "r²SCAN", "starting_structure": "a calculated one from the Materials Project"}, "ground_state": {"method": "r²SCAN", "program": "our DFT code", "energy_above_hull_meV_per_atom": 286, "magnetic_order": "none"}, "notes_on_the_results": {"notes": ["Aligned by the mean electrostatic potential, HSE06's valence-band top lies 0.64 eV below r²SCAN's, and its conduction-band bottom 0.37 eV above r²SCAN's, whose gap is 2.41 eV with the supercell's settings. Unless it is said below, a deep level stays put while those edges move, so its depth changes by that edge's shift.", "The formation energies and levels are from single points in our DFT code with r²SCAN, at the same k-point, on the structures that VASP relaxed: the perfect cell's and the defect's at charges of +1, 0 and −1, and also as the trapped hole distorts it. The elements' energies are our DFT code's too, as the chemical potentials are. The structures, the spins, the orbitals that decide which states count and the relaxation that follows a capture are VASP's. So are r²SCAN's own gap and band edges above, and the energy by which the perfect crystal traps a carrier, which therefore compares only roughly with the energies here.", "At the level (0/−1) the hole is localised on a single Cu (one with 1 F, 1 N and 2 S neighbours). Its energy is taken from the orbital that it empties, in the distorted cell with that orbital filled, since r²SCAN would spread it out, and moves with the valence-band top from r²SCAN to HSE06. It isn't known whether the defect can turn positive, since no starting structure put a second hole into the first one's distortion.", "At a charge of −1, it has 3 Cu at 2.02 to 2.29 Å, where S had 1 C at 1.66 Å and 3 Cu at 2.31 Å (of which 1 C is now 2.82 Å away), and lies 1.2 Å off the site, and one Cu atom has moved 1.0 Å towards the defect's site. At a charge of 0 the defect has the localised hole. 77% of its orbital is on one Cu, with 7% on one F nearby. The Cu's bond to N, of 1.93 Å, lengthens by 0.13 Å, its bond to F, of 2.29 Å, shortens by 0.37 Å, and its 2 bonds to S, of 2.76 to 2.90 Å, shorten by between 0.04 and 0.19 Å.", "By these energies the crystal can't form from N₂ at 1000 K and 1 bar (−1.03 eV for N), so, of the growths that its competing phases allow, the one that needs the least of that gas is taken, whether or not it is the best. These energies put the crystal 282 meV per atom above its competing phases of other formulas, so it is taken as level with them, which narrows the chemical potentials' range or fixes them.", "At a charge of 0 the defect can capture an electron from the conduction-band bottom, which frees 2.36 eV. The atoms then move, by 3.4 amu^½ Å in mass-weighted distance, and give 0.48 eV to phonons, so the emission peaks at 1.88 eV. Of that relaxation, 0.08 eV is the correction for the cell's size, mostly for the ions' polarisation beyond it. The motion and its forces are only those within the cell. By the forces that set off that motion, the phonons' mean energy is 53 meV, and so the Huang–Rhys factor is 9.1. That makes the band 0.38 eV wide at half its height in the cold, and 0.43 eV at 300 K. The two states' parabolas cross 1.8 eV up, which is the classical barrier to capture without light. Any error in HSE06's gap passes into these energies. Stiff modes rule the phonons' mean energy, so the Huang–Rhys factor is a lower bound. The electron is taken from its band's edge, though by this method it first traps itself in this crystal, by 0.71 eV, which would lower the zero-phonon line by as much. In our tests in GaN, this method's emission peaks were 0.15 to 0.9 eV too low.", "With the Fermi level at the valence-band top, the formation energy is 2.06 eV at a charge of +1. By these runs that charge is never stable, and in a larger cell the defect may not keep it.", "With the Fermi level less than 1.65 eV below the conduction-band bottom its energy is below zero, so it would form until it had pushed the Fermi level back. No growth is in equilibrium with so unstable a crystal. Its own atoms' chemical potentials are on average 0.28 eV higher than those that are used, and one element's may be many times that, which would shift the formation energies, but not the levels. The supercell's shape and volume were held, and the strain around this F reaches its images, so the formation energies may be too high or too low.", "Only the nearest neighbours are listed, so longer bonds may be left out. HSE06 often makes so wide a gap too narrow, by a few tenths of an eV or, in the widest, by over 2 eV, so levels may lie further from one edge or both than is given, and one just inside the true gap may be missed. The edges' error also passes into the formation energies of charged states, and of those with a shallow or localised carrier."]}, "run_times": {"this_property": ["Our DFT code, r²SCAN single point, 6 runs: from 5 s (4 atoms, 196 k-points) to 30 s (48 atoms, 1 k-point, spin-polarised) on 4 vCPUs (Intel Xeon), summing to 92 s.", "Our DFT code, HSE06 single point with band energies (4 atoms, 196 k-points, bands at 1 k-point): 9 s on 16 vCPUs (AMD EPYC).", "Our DFT code, r²SCAN single point with band energies, 2 runs (4 atoms, 320 k-points): 3 s (bands at 4 k-points) and 5 s (bands at 22 k-points) on 4 vCPUs (Intel Xeon).", "Our DFT code, r²SCAN DFPT Γ-point phonons, permittivity and Born charges with their ground state (4 atoms, 196 k-points, further k-points of its own for the field's response): 38 s on 4 vCPUs (Intel Xeon Platinum 8259CL).", "pydefect, finite-size charge corrections, 14 runs: 2 to 4 s each on 4 vCPUs, summing to 34 s.", "Its runs, timed or not, include those on the perfect crystal, and any on an element, but not those behind its hull of competing phases."]}}